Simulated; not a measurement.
{"formula": "Sr3Mn2Sn7", "space_group": "Cmmm", "property": "orbital make-up of the electronic states", "method": {"name": "r²SCAN, with Löwdin's projections of the states", "program": "our DFT code", "known_error": "In our tests on 61 crystals, our DFT code and VASP agreed within 0.05 eV on a centre and 1 point on a share nine times in ten, but another choice of orbitals often changes a share by 10 to 60% of itself, and typically moves a centre by 0.1 eV, or by 0.3 for an early metal's d and 0.7 for a metal's p."}, "notes": ["Our DFT code projects the states on free atoms' orbitals, made orthogonal by Löwdin's method, and our own script averages over energy, so counts and shares are approximate.", "A shell's centre is the mean energy of the middle 80% of its filled states, over all its element's atoms, and its marks are the means around their 10% and 90% points. Its count includes its share of the bonds, so a formally empty shell has one too.", "Energies are from the Fermi level, and states are counted down to −12 eV, or −17 for Sn 5s and Sn 5p. A shell may have gaps between its marks, so its centre is a mean and needn't be a level. Weight in a distant band can pull a mark far out, and the centre too.", "Densities of states are of both spins, and are converged to about 5%, except beside narrow peaks and in dips. Those at the Fermi level are averaged over about 0.1 eV, so beside a steep edge they take in its tail.", "The rest of the states lies in shells that aren't named, such as most elements' outer s, or in no orbital, as between the atoms. Most metals' empty p shells aren't projected on, so their neighbours' counts and shares take in part of that weight.", "The empty d shell of Sr is projected on for the shares, and not for the counts.", "The d shell of Sr is wide enough to take in part of the neighbours' states, so its weight at the Fermi level can be too high.", "These states are calculated without spin–orbit coupling, which would split Sn 5p.", "The remaining notes are on the crystal's structure and ground state.", "r²SCAN can give a metal moments that are too large, or that the real one lacks, and can choose the wrong order."], "values": {"filled_shells": {"Mn 3d": {"electrons_per_atom": 5.6, "centre_eV": -3.25, "lower_mark_eV": -4.1, "upper_mark_eV": -1.2}, "Sn 5s": {"electrons_per_atom": 1.6, "centre_eV": -7.25, "lower_mark_eV": -9.3, "upper_mark_eV": -3.1}, "Sn 5p": {"electrons_per_atom": 3.1, "centre_eV": -2.45, "lower_mark_eV": -6.1, "upper_mark_eV": -0.6}}, "states_at_the_fermi_level_per_eV_per_atom": 0.36, "mean_states_per_eV_per_atom_in_ranges_from_the_fermi_level": {"−1.5 to 0 eV": 0.52, "−0.3 to 0 eV": 0.38, "0 to 0.3 eV": 0.4, "0 to 1.5 eV": 0.58}, "shares_at_the_fermi_level_percent": {"Sn 5p": 53, "Mn 3d": 19, "Sr 4d": 15, "Sn 5s": 7, "the rest": 5}, "states_at_the_fermi_level_per_eV_per_atom_of_its_element": {"Sr 4d": 0.22, "Mn 3d": 0.42, "Sn 5s": 0.045, "Sn 5p": 0.33}}, "structure": {"cell": {"a": 4.705, "b": 29.13, "c": 4.889}, "sites": [["Sr", "2a", 0, 0, 0], ["Sr", "4j", 0, 0.3178, 0.5], ["Mn", "4i", 0, 0.1294, 0], ["Sn", "2c", 0.5, 0, 0.5], ["Sn", "4i", 0, 0.2216, 0], ["Sn", "4i", 0, 0.4156, 0], ["Sn", "4j", 0, 0.0855, 0.5]], "relaxed_in": "r²SCAN", "starting_structure": "a calculated one from the Alexandria database"}, "ground_state": {"method": "r²SCAN", "program": "our DFT code", "energy_above_hull_meV_per_atom": 64, "magnetic_order": "antiferromagnetic"}, "notes_on_the_results": {"notes": ["Within 1.5 eV of the Fermi level the density of states, per eV and atom and averaged over about 0.1 eV, is highest (0.81) at +0.80 eV. Within 1.5 eV of the Fermi level it is lowest (0.36) at +0.10 eV."]}, "run_times": {"this_property": ["Our DFT code, r²SCAN single point with density of states, 2 runs (24 atoms, 256 k-points, 1,372-point k-mesh for the density of states, spin-polarised): 4.3 to 5.6 min each on 16 vCPUs (AMD EPYC).", "Of these, the runs added for the analysis of the shells (methods run: r²SCAN) used 69 vCPU-minutes.", "Of these, the runs added for the analysis of the Fermi level (methods run: r²SCAN) used 89 vCPU-minutes.", "A calculation may also rest on runs that weren't added for it."]}}